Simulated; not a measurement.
{"formula": "Y4Ru3Pd", "space_group": "P4/mmm", "property": "Bader charges", "method": {"name": "r²SCAN, with Bader's analysis of the density", "program": "our DFT code", "known_error": "In our tests on over 100 crystals, our DFT code's and VASP's mean charges of an element differed by 0.01 e in the median, and by about 0.3 e at most, in perchlorates, where our DFT code's match a calculation with all the electrons."}, "notes": ["Sites are numbered by element in the order of the structure's list, and are given only where an element's atoms differ by 0.05 e or more.", "A Bader charge is not an oxidation state: in a salt it's usually smaller, and in an alloy it also counts how the atoms share the space.", "Our own script averages the atoms' charges, and gives any maximum of the density on a bond between two like atoms of a non-metal or metalloid to those atoms.", "Electrons between the atoms, as in an electride, count as an atom's unless the density has a maximum there."], "caution": "The crystal's structure or ground state is in some doubt; see the notes after the results.", "structure": {"cell": {"a": 4.83, "c": 6.823}, "sites": [["Y", "4i", 0, 0.5, 0.2452], ["Ru", "1a", 0, 0, 0], ["Ru", "1b", 0, 0, 0.5], ["Ru", "1c", 0.5, 0.5, 0], ["Pd", "1d", 0.5, 0.5, 0.5]], "relaxed_in": "r²SCAN", "starting_structure": "a calculated one from the Alexandria database"}, "values": {"mean_charges_e": {"Y": 1.54, "Ru": -1.59, "Pd": -1.38}, "charges_of_unlike_sites_e": {"Ru1": -1.59, "Ru2": -1.56, "Ru3": -1.62}, "mean_basin_volumes_Å3": {"Y": 14.6, "Ru": 25.5, "Pd": 24.4}}, "ground_state": {"method": "r²SCAN", "program": "our DFT code", "energy_above_hull_meV_per_atom": 18, "magnetic_order": "none"}, "notes_on_the_results": {"notes": ["The remaining notes are on the crystal's structure and ground state.", "Another structure of this formula, one built by analogy with a form of Y₄PdAg₃, in space group P4/mmm too but with its atoms arranged differently, lies 6 meV per atom below the crystal."]}, "run_times": {"this_property": ["Our DFT code, r²SCAN single point with Bader charges (8 atoms, 500 k-points): 18 s on 4 vCPUs (AMD EPYC)."]}}